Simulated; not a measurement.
{"formula": "Sr3Rh2Ge7", "space_group": "Cmmm", "property": "orbital make-up of the electronic states", "method": {"name": "r²SCAN, with Löwdin's projections of the states", "program": "our DFT code", "known_error": "In our tests on 61 crystals, our DFT code and VASP agreed within 0.05 eV on a centre and 1 point on a share nine times in ten, but another choice of orbitals often changes a share by 10 to 60% of itself, and typically moves a centre by 0.1 eV, or by 0.3 for an early metal's d and 0.7 for a metal's p."}, "notes": ["Our DFT code projects the states on free atoms' orbitals, made orthogonal by Löwdin's method, and our own script averages over energy, so counts and shares are approximate.", "A shell's centre is the mean energy of the middle 80% of its filled states, over all its element's atoms, and its marks are the means around their 10% and 90% points. Its count includes its share of the bonds, so a formally empty shell has one too.", "Energies are from the Fermi level, and states are counted down to −12 eV, or −17 for Ge 4s and Ge 4p. A shell may have gaps between its marks, so its centre is a mean and needn't be a level. Weight in a distant band can pull a mark far out, and the centre too.", "Densities of states are of both spins, and are converged to about 5%, except beside narrow peaks and in dips. Those at the Fermi level are averaged over about 0.1 eV, so beside a steep edge they take in its tail.", "The rest of the states lies in shells that aren't named, such as most elements' outer s, or in no orbital, as between the atoms. Most metals' empty p shells aren't projected on, so their neighbours' counts and shares take in part of that weight.", "The empty d shell of Sr is projected on for the shares, and not for the counts.", "The d shell of Sr is wide enough to take in part of the neighbours' states, so its weight at the Fermi level can be too high."], "values": {"filled_shells": {"Rh 4d": {"electrons_per_atom": 8.4, "centre_eV": -2.88, "lower_mark_eV": -4.7, "upper_mark_eV": -1.1}, "Ge 4s": {"electrons_per_atom": 1.6, "centre_eV": -8.32, "lower_mark_eV": -10.3, "upper_mark_eV": -3.7}, "Ge 4p": {"electrons_per_atom": 2.9, "centre_eV": -2.64, "lower_mark_eV": -6.3, "upper_mark_eV": -0.5}}, "states_at_the_fermi_level_per_eV_per_atom": 0.46, "mean_states_per_eV_per_atom_in_ranges_from_the_fermi_level": {"−1.5 to 0 eV": 0.56, "−0.3 to 0 eV": 0.5, "0 to 0.3 eV": 0.52, "0 to 1.5 eV": 0.37}, "shares_at_the_fermi_level_percent": {"Ge 4p": 51, "Rh 4d": 22, "Sr 4d": 16, "Ge 4s": 7, "the rest": 4}, "states_at_the_fermi_level_per_eV_per_atom_of_its_element": {"Sr 4d": 0.29, "Rh 4d": 0.59, "Ge 4s": 0.058, "Ge 4p": 0.4}}, "structure": {"cell": {"a": 4.341, "b": 26.275, "c": 4.522}, "sites": [["Sr", "2a", 0, 0, 0], ["Sr", "4j", 0, 0.3177, 0.5], ["Rh", "4i", 0, 0.1276, 0], ["Ge", "2c", 0.5, 0, 0.5], ["Ge", "4i", 0, 0.2213, 0], ["Ge", "4i", 0, 0.4148, 0], ["Ge", "4j", 0, 0.0855, 0.5]], "relaxed_in": "r²SCAN", "starting_structure": "a calculated one from the Alexandria database"}, "ground_state": {"method": "r²SCAN", "program": "our DFT code", "energy_above_hull_meV_per_atom": 132, "magnetic_order": "none"}, "notes_on_the_results": {"notes": ["Within 1.5 eV of the Fermi level the density of states, per eV and atom and averaged over about 0.1 eV, is highest (0.74) at −1.20 eV. Within 1.5 eV of the Fermi level it is lowest (0.26) at +1.20 eV."]}, "run_times": {"this_property": ["Our DFT code, r²SCAN single point with density of states, 2 runs (12 atoms, 8×8×8 k-mesh, 15×15×15 k-mesh for the density of states): 2.5 to 2.9 min each on 16 vCPUs (Intel Xeon).", "Of these, the runs added for the analysis of the shells (methods run: r²SCAN) used 41 vCPU-minutes.", "Of these, the runs added for the analysis of the Fermi level (methods run: r²SCAN) used 47 vCPU-minutes.", "A calculation may also rest on runs that weren't added for it."]}}